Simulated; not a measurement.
{"formula": "Ag5AuF8", "space_group": "I-4", "property": "piezoelectric response", "method": {"name": "r²SCAN, from the Berry phases and stresses of strained cells, the Born charges and the vibrations at Γ, at 0 K", "program": "dft", "known_error": "In our tests of r²SCAN on three crystals like wurtzite, d₃₃ was 2 to 20% from the measured one, and a soft crystal's coefficients, or those whose electrons' and atoms' parts largely cancel, can be much further off."}, "notes": ["The coefficients are the independent ones of one domain, in Voigt's notation, with x along a and y in the plane of a and b. e is for a held strain, and d for a free crystal. Both change sign in the inverted crystal.", "The values leave out spin–orbit coupling.", "The remaining notes are on the crystal's structure and ground state.", "r²SCAN puts Cu's and Ag's filled d levels too high, so such a compound's gap is typically 1 to 2 eV too narrow, and can close."], "structure": {"cell": {"a": 7.08, "c": 7.847}, "sites": [["Ag", "2a", 0, 0, 0], ["Ag", "8g", 0.1178, 0.2703, 0.6039], ["Au", "2c", 0, 0.5, 0.25], ["F", "8g", 0.0248, 0.224, 0.2594], ["F", "8g", 0.1128, 0.3146, 0.9223]], "relaxed_in": "r²SCAN", "starting_structure": "a calculated one from the Alexandria database"}, "values": {"largest_longitudinal_e_C_per_m2": 0.2, "largest_longitudinal_d_pC_per_N": 15.3, "largest_shear_d_pC_per_N": 36.0, "size_of_hydrostatic_d_pC_per_N": 0.0, "largest_longitudinal_g_mV_m_per_N": 162, "largest_thickness_coupling_k2_percent": 0.8, "largest_shear_thickness_coupling_k2_percent": 5.3, "largest_clamped_film_e31f_C_per_m2": 0.37, "largest_harvesting_figure_GPa": 1.5, "e_C_per_m2": {"e14": -0.04, "e15": -0.17, "e31": -0.11, "e36": -0.2}, "d_pC_per_N": {"d14": -5.7, "d15": -22.3, "d31": -13.2, "d36": -24.4}, "elastic_constants_GPa": {"C11": 62.7, "C12": 45.8, "C13": 37.8, "C33": 67.2, "C44": 7.6, "C66": 13.6, "C16": -4.9}}, "ground_state": {"method": "r²SCAN", "program": "dft", "energy_above_hull_meV_per_atom": 45, "magnetic_order": "none"}, "notes_on_the_results": {"notes": ["The longitudinal e is largest in size along (x, y, z) = (−0.23, 0.78, 0.58), at +0.20 C/m². Of that, −0.05 comes from the electrons with the atoms held, and +0.25 from the atoms' shifts.", "A plate's most nearly longitudinal thickness vibration has a coupling k² of up to 0.8%, with the plate's normal along (x, y, z) = (−0.24, 0.78, 0.57). Along it, the static permittivity with the cell held is 10.0, and the stiffness against stretching is 58 GPa. A shear thickness vibration's k² is up to 5.3%, with the normal along (x, y, z) = (0.34, 0.65, 0.68). Its motion is along (x, y, z) = (0.87, −0.49, 0.02), with an e of 0.18 C/m² in size and a stiffness at zero field of 6.5 GPa. The static permittivity along that normal is 10.1.", "In a film that its substrate holds in the plane, the transverse coefficient e₃₁,f, which is the charge on its faces for a stretch in the plane, is up to 0.37 C/m² in size, with the film's normal along (x, y, z) = (0.58, 0.30, 0.76). With that normal, e₃₁,f is +0.37 C/m² for a stretch along (x, y, z) = (−0.61, 0.77, 0.17), against +0.09 for one across that. Of the +0.37, −0.06 comes from the electrons with the atoms held, and +0.43 from the atoms' shifts. The harvesting figure e₃₁,f²/ε is up to 1.5 GPa, with the normal along (x, y, z) = (0.59, 0.30, 0.74), where the film's relative permittivity is 10.3.", "In size, the largest longitudinal d is 15.3 pC/N, along (x, y, z) = (−0.19, 0.79, 0.58). The largest voltage coefficient g of a plate with electrodes on its faces, which is d over the free crystal's permittivity, both along its normal, is 162 mV m/N, along (x, y, z) = (−0.19, 0.80, 0.57). The largest shear coefficient of any cut is 36.0 pC/N in size, with the field along c, and the shear in the plane normal to the field. The crystal isn't polar, so an equal pressure on all sides gives no polarisation."]}, "run_times": {"this_property": ["r²SCAN DFPT Γ-point phonons, permittivity and Born charges with their ground state (14 atoms, 192 k-points, further k-points of its own for the field's response): 1.8 min on 16 vCPUs (Intel Xeon).", "r²SCAN single point with Berry-phase polarisation (14 atoms, 7×7×7 k-mesh): 73 s on 4 vCPUs (Intel Xeon).", "r²SCAN single point with Berry-phase polarisation, 4 runs (14 atoms, 7×7×7 k-mesh): 18 to 49 s each on 16 vCPUs (Intel Xeon), summing to 2.2 min.", "Together these used 69 vCPU-minutes."]}}